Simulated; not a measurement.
{"formula": "Sr3CoInO6", "space_group": "R-3c", "property": "band gap", "method": {"name": "HSE06, without phonons or spin–orbit coupling, but for the values that name the coupling", "program": "dft", "known_error": "In our tests on eight compounds of Cr, Fe, Co or Ni without moments, HSE06's gap was always wider than the measured one, by 0.5 to 2.3 eV, about as much as it lay above plain r²SCAN's."}, "notes": ["If this gap lies between the filled and the empty d levels of Co, HSE06 may overstate it, since in pyrite it sets such levels over 1 eV farther apart than GW does (Zhang and Jiang, 2021, Front. Chem. 9, 747972).", "Coordinates of k are in the reciprocal axes of the conventional cell."], "values": {"band_gap_eV": 4.35, "gap_type": "indirect", "valence_top_at": "zone-boundary point k = (0.5, 0.5, 0)", "conduction_bottom_at": "Γ", "least_direct_gap_eV": 4.5, "least_direct_gap_at": "Γ", "band_gap_with_spin_orbit_eV": 4.34}, "structure": {"cell": {"a": 9.592, "c": 11.058}, "sites": [["Sr", "18e", 0.3684, 0, 0.25], ["Co", "6b", 0, 0, 0], ["In", "6a", 0, 0, 0.25], ["O", "36f", 0.0208, 0.171, 0.3911]], "relaxed_in": "r²SCAN+U (U = 2.3 eV on Co)", "starting_structure": "a guess, made by putting other elements into another crystal's structure, and relaxing or resizing it with learned potentials"}, "ground_state": {"method": "r²SCAN+U", "program": "dft", "energy_above_hull_meV_per_atom": 0, "band_gap_eV": 3.25, "magnetic_order": "none"}, "notes_on_the_results": {"notes": ["The gap with spin–orbit coupling is HSE06's, less the 0.01 eV that the coupling takes from the gap in r²SCAN on this structure."]}, "run_times": {"this_property": ["HSE06 single point with band energies (22 atoms, 3×3×3 k-mesh, bands at 3 k-points): 33 s on 16 vCPUs (AMD EPYC).", "r²SCAN single point, 2 runs (22 atoms): 6 s (32 k-points) and 12 s (128 k-points) on 4 vCPUs (AMD EPYC).", "r²SCAN single point with band energies (22 atoms, 32 k-points, bands at 42 k-points): 10 s on 16 vCPUs (AMD EPYC).", "r²SCAN single point with band energies, 2 runs (22 atoms, 32 k-points): 10 s (bands at 21 k-points) and 20 s (bands at 19 k-points) on 4 vCPUs (AMD EPYC).", "r²SCAN+SOC single point with band energies (22 atoms, 32 k-points, with a search for the band edges over many further k-points): 16 s on 16 vCPUs (AMD EPYC).", "Together these used 19 vCPU-minutes.", "Of these, the runs added for a hybrid functional (methods run: HSE06) used 8.8 vCPU-minutes.", "Of these, the runs added for a study of the band edges with spin–orbit coupling (methods run: r²SCAN, r²SCAN+SOC) used 10 vCPU-minutes.", "A calculation may also rest on runs that weren't added for it."]}}